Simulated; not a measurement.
{"formula": "Zn2SnO4", "space_group": "P4_122", "property": "second-order optical susceptibility", "method": {"name": "the symmetry of the structure as r²SCAN relaxed it, within 0.03 Å", "program": "dft", "known_error": "It is exact for that structure, but the relaxation can lose a weak distortion, and can't find one that the starting structure's symmetry forbids."}, "notes": ["It is zero at low frequency, since the point group allows only d₁₄ = −d₂₅, which Kleinman's symmetry forbids there. At higher frequencies d₁₄ needn't be zero.", "The values leave out spin–orbit coupling.", "The remaining notes are on the crystal's structure and ground state.", "The gap of an oxide of Zn, Cd, In or tetravalent Sn in r²SCAN is often half the real one."], "values": {"powder_d_pm_per_V": 0.0, "largest_d_with_pump_and_harmonic_polarised_alike_pm_per_V": 0.0}, "structure": {"cell": {"a": 6.133, "c": 8.616}, "sites": [["Zn", "4a", 0, 0.2248, 0], ["Zn", "4c", 0.2539, 0.2539, 0.375], ["Sn", "4b", 0.5, 0.2339, 0], ["O", "8d", 0.0103, 0.2553, 0.756], ["O", "8d", 0.2574, 0.4775, 0.9901]], "relaxed_in": "r²SCAN", "starting_structure": "a calculated one from the Alexandria database"}, "ground_state": {"method": "r²SCAN", "program": "dft", "energy_above_hull_meV_per_atom": 8, "magnetic_order": "none"}}